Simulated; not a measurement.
{"material": "amorphous SiO₂/largely crystalline HfO₂ with an oxide layer of 50% Ga and 50% Tc", "family": "dipole layers between amorphous silica and largely crystalline hafnia", "design": {"dopant": "Ga", "codopant": "Tc", "share": 50}, "added_cations_1e14_per_cm2": {"Ga": 3.63, "Tc": 3.63}, "method": "Learned potentials made this structure. NEP89 quenched the two films, and PET-MAD relaxed them, and then, with every mass set to 25 u, melted the middle of the stack at 5000 K, held it at 3200 K for 4.5 ps, cooled it to 1400 K in 9 ps and then to 100 K, and relaxed it. r²SCAN at 500 eV (PAW, Γ point, dipole correction) then relaxed it for up to 12 steps, towards 0.12 eV/Å. Atoms tagged 0 stayed where the potentials put them, and those tagged 2 moved as one body. The undoped stacks' and crystalline oxides' values were calculated beforehand in the DFT code, with the same PAW files. A threshold shift is the vacuum step of a blank, which is the same stack with a layer of HfO₂, less this stack's. In trials with Tc alone, no chain of bonds joined the silica to the hafnia in 8 of 11 cells. The shift of such a cell is that of two separate faces with the oxide between them, and not of a bonded gate stack.", "check_against_measurements": "This method missed its check: for six elements, differences between mean shifts were 0.32 V off, where 0.25 was allowed and predicting no change gives 0.44. That supports a large change's direction, and not its size. The other quantities are unchecked. No measured shift was compared for Ga. No measured shift was compared for Tc.", "limits": "There is no silicon channel, gate metal or fixed charge, and the layer was put at the interface by hand. The potentials have no explicit long-range electrostatics. PET-MAD's energies favour large dipoles more than r²SCAN's do, so it probably exaggerates differences between layers. The slab's free faces can set its gap. The melt's height is fixed by an assumed volume for each oxide, which the added thickness mostly repeats.", "note": "This is one small glass. Its step scatters from glass to glass by 0.6 to 1.2 V, depending on the layer, so only the mean of many is a prediction. A state's shares are as the DFT code divides it among the atoms, and another division would give other shares.", "zero_of_the_shifts": "The blank only adds HfO₂ to HfO₂, which should shift nothing, yet its vacuum step lies 0.26 ± 0.05 V from that of the stack with no layer, for an unknown cause. So the zero of these shifts is unsure by about that much, and those from the blank were mostly more negative than the measured ones. This layer's mean shift is negative from the blank and positive from the stack with no layer, so the calculation doesn't show which way it moves a threshold.", "threshold_shift_of_all_cells_V": {"mean": -0.066, "standard_error": 0.079, "cells": 108, "mean_from_the_stack_with_no_layer": 0.228}, "r2SCAN": {"vacuum_step_hafnia_less_silica_eV": -1.008, "slab_gap_eV": 1.709, "highest_filled_state_shares": {"O": 0.95, "Si": 0.0, "Hf": 0.05, "Ga": 0.0, "Tc": 0.0}, "lowest_empty_state_shares": {"O": 0.45, "Si": 0.01, "Hf": 0.03, "Ga": 0.0, "Tc": 0.51}, "threshold_shift_V": 0.001, "largest_force_left_eV_per_angstrom": 0.1, "dopants": {"Ga": {"effective_coordination_number": 3.89, "oxygen_bond_angstrom": 1.861, "share_of_its_oxygens_on_Si": 0.31, "share_of_its_oxygens_on_Hf": 0.62}, "Tc": {"effective_coordination_number": 4.09, "oxygen_bond_angstrom": 1.741, "share_of_its_oxygens_on_Si": 0.06, "share_of_its_oxygens_on_Hf": 0.44}}, "Si_O_Si_bridges": 44, "oxygens_on_one_Si": 8, "O_O_bonds": 0}, "structure_from_the_learned_potentials": {"cell_angstrom": [10.5, 10.5, 31.0], "elements": "O Si O Si O O O O O O Si O Si O O O O Si O Si O O O Si O O Si O O O O Si Si Si O O Si O Si O O O O O O O Si Si Si O Si O Si Si O Si O O O O Si O Si Si O O O O O O Si O O Hf O O Hf Hf Hf Hf O Hf O O Hf O Hf Hf Hf Hf O Hf O O O Hf O O Hf Hf O O O O O O O O O O O Hf Hf O O O O O Hf O Hf Hf O Hf Hf O O O Hf O O O O O O O Hf O O O O O O O Ga O O O O O O O Tc O Tc O O O Ga O O O Tc O Ga O O O O O Tc Ga", "tags": "0111001110100100101001000110011000001110001100011101000001111011111110112112122221121222211112211221122221221212112122212112111222211211111212111111111111111111111111111111", "positions_angstrom": [[3.092, 1.121, 7.856], [9.807, 8.729, 11.739], [5.403, 5.983, 9.91], [4.854, 9.08, 12.422], [2.183, 6.984, 6.065], [3.866, 6.94, 8.105], [1.798, 2.326, 9.721], [9.93, 8.17, 10.205], [3.948, 2.914, 11.17], [9.058, 6.115, 8.774], [2.025, 10.132, 11.466], [5.565, 9.463, 7.698], [1.804, 0.98, 8.822], [0.369, 5.877, 10.803], [3.583, 2.873, 6.042], [0.832, 9.074, 6.703], [6.547, 3.382, 10.569], [8.568, 6.41, 7.264], [1.872, 10.225, 9.843], [7.041, 9.083, 8.259], [3.903, 4.361, 8.339], [9.379, 7.588, 12.792], [1.005, 6.893, 8.377], [4.42, 4.039, 6.825], [9.868, 6.897, 6.374], [5.212, 7.552, 12.018], [5.42, 3.326, 11.735], [9.535, 0.22, 5.695], [8.294, 2.97, 8.325], [2.117, 1.164, 12.043], [3.409, 9.385, 11.767], [8.001, 0.454, 6.228], [0.483, 0.132, 6.43], [3.167, 1.306, 6.251], [6.786, 10.088, 5.49], [8.024, 4.979, 6.641], [1.747, 5.399, 11.495], [7.472, 6.192, 11.656], [5.126, 2.777, 14.548], [7.524, 7.674, 7.506], [7.779, 2.079, 6.049], [0.487, 0.898, 7.877], [7.074, 8.981, 9.851], [7.433, 6.414, 14.292], [7.997, 10.326, 7.757], [5.934, 3.531, 7.032], [3.774, 6.914, 6.461], [7.895, 2.628, 9.92], [2.382, 2.52, 11.21], [0.763, 9.359, 12.11], [7.532, 3.424, 6.973], [5.196, 4.93, 12.256], [3.947, 5.738, 9.212], [5.308, 9.598, 6.101], [4.627, 8.132, 5.749], [0.841, 7.464, 6.853], [4.285, 0.281, 5.683], [5.818, 2.479, 13.048], [0.375, 0.263, 15.485], [8.671, 9.886, 11.745], [7.304, 10.181, 10.94], [4.343, 5.45, 5.997], [10.343, 6.757, 9.535], [5.889, 6.23, 11.429], [9.21, 2.992, 10.74], [2.316, 5.974, 12.869], [1.438, 3.765, 11.804], [2.842, 5.618, 10.344], [5.993, 10.108, 11.89], [1.712, 0.873, 5.618], [8.417, 6.277, 13.029], [6.038, 3.859, 15.316], [3.76, 3.111, 23.503], [1.3, 4.529, 19.956], [2.222, 9.588, 19.628], [8.961, 8.358, 25.458], [1.031, 8.13, 19.862], [10.258, 3.106, 25.086], [2.346, 8.359, 23.985], [5.01, 3.107, 25.087], [6.481, 10.107, 23.695], [4.27, 8.185, 15.624], [5.736, 2.685, 20.377], [9.01, 6.606, 23.5], [6.112, 7.403, 18.775], [8.96, 1.36, 25.457], [10.257, 6.606, 25.085], [10.259, 10.106, 25.087], [7.595, 1.357, 23.982], [9.057, 5.454, 18.448], [2.594, 8.323, 21.84], [3.885, 3.163, 21.302], [2.552, 4.781, 21.873], [9.01, 10.106, 23.5], [3.712, 8.36, 25.461], [6.377, 0.759, 19.905], [3.697, 3.472, 14.155], [3.711, 4.864, 25.462], [2.345, 4.86, 23.986], [3.68, 6.547, 21.318], [10.076, 8.598, 21.184], [0.902, 4.857, 25.508], [3.711, 1.36, 25.46], [8.961, 4.859, 25.458], [1.232, 6.609, 23.697], [6.19, 1.538, 17.796], [9.011, 3.107, 23.499], [6.154, 8.356, 25.506], [7.94, 1.283, 21.769], [6.483, 3.106, 23.697], [8.462, 0.129, 19.723], [5.009, 10.106, 25.087], [6.52, 5.649, 15.918], [7.664, 8.47, 21.886], [6.153, 1.357, 25.508], [0.082, 3.28, 20.936], [1.232, 3.107, 23.698], [1.232, 10.109, 23.698], [7.596, 4.857, 23.982], [5.788, 7.57, 16.74], [2.344, 1.358, 23.986], [8.738, 6.801, 21.437], [10.19, 6.1, 20.294], [7.595, 8.358, 23.983], [3.525, 10.087, 21.078], [4.982, 1.438, 15.44], [4.397, 0.52, 19.143], [3.76, 10.108, 23.502], [5.008, 6.606, 25.086], [6.481, 6.607, 23.695], [3.761, 6.61, 23.502], [7.973, 4.894, 21.937], [6.686, 9.393, 18.789], [0.903, 8.357, 25.51], [0.6, 5.577, 15.501], [2.903, 1.368, 21.775], [8.738, 3.148, 21.313], [4.727, 7.749, 20.105], [8.315, 7.699, 17.904], [0.903, 1.356, 25.51], [2.84, 3.356, 19.7], [6.153, 4.856, 25.508], [4.563, 6.302, 14.896], [5.481, 10.319, 21.286], [3.732, 5.217, 13.735], [0.463, 7.099, 17.948], [0.295, 4.536, 18.229], [10.243, 9.322, 18.539], [4.718, 9.16, 14.015], [5.856, 5.405, 18.131], [7.528, 6.444, 19.862], [4.069, 9.896, 16.784], [8.546, 9.446, 18.159], [8.081, 3.88, 19.469], [4.563, 1.035, 17.316], [10.081, 2.134, 13.475], [8.276, 5.283, 16.717], [9.355, 4.976, 13.116], [9.86, 3.489, 12.311], [5.016, 5.026, 20.966], [8.389, 10.241, 16.72], [3.401, 2.216, 17.368], [10.477, 1.888, 15.235], [2.249, 6.442, 19.897], [8.788, 9.96, 21.546], [2.324, 7.664, 15.994], [9.161, 2.314, 16.199], [2.742, 5.278, 17.22], [7.445, 1.076, 10.152], [1.286, 2.84, 15.682], [1.484, 6.275, 16.732], [6.237, 4.405, 19.652]]}, "structure_after_r2SCAN": {"cell_angstrom": [10.5, 10.5, 31.0], "elements": "O Si O Si O O O O O O Si O Si O O O O Si O Si O O O Si O O Si O O O O Si Si Si O O Si O Si O O O O O O O Si Si Si O Si O Si Si O Si O O O O Si O Si Si O O O O O O Si O O Hf O O Hf Hf Hf Hf O Hf O O Hf O Hf Hf Hf Hf O Hf O O O Hf O O Hf Hf O O O O O O O O O O O Hf Hf O O O O O Hf O Hf Hf O Hf Hf O O O Hf O O O O O O O Hf O O O O O O O Ga O O O O O O O Tc O Tc O O O Ga O O O Tc O Ga O O O O O Tc Ga", "tags": "0111001110100100101001000110011000001110001100011101000001111011111110112112122221121222211112211221122221221212112122212112111222211211111212111111111111111111111111111111", "positions_angstrom": [[3.092, 1.121, 7.856], [9.832, 8.762, 11.71], [5.415, 6.012, 9.875], [4.884, 9.136, 12.356], [2.183, 6.984, 6.065], [3.866, 6.94, 8.105], [1.819, 2.33, 9.722], [9.954, 8.19, 10.181], [3.98, 2.949, 11.169], [9.058, 6.115, 8.774], [2.043, 10.153, 11.456], [5.565, 9.463, 7.698], [1.804, 0.98, 8.822], [0.383, 5.885, 10.796], [3.583, 2.873, 6.042], [0.832, 9.074, 6.703], [6.562, 3.42, 10.518], [8.568, 6.41, 7.264], [1.874, 10.23, 9.837], [7.041, 9.083, 8.259], [3.903, 4.361, 8.339], [9.435, 7.609, 12.755], [1.005, 6.893, 8.377], [4.42, 4.039, 6.825], [9.868, 6.897, 6.374], [5.269, 7.611, 11.977], [5.455, 3.394, 11.703], [9.535, 0.22, 5.695], [8.294, 2.97, 8.325], [2.164, 1.181, 12.036], [3.42, 9.383, 11.726], [8.001, 0.454, 6.228], [0.483, 0.132, 6.43], [3.167, 1.306, 6.251], [6.786, 10.088, 5.49], [8.024, 4.979, 6.641], [1.757, 5.411, 11.499], [7.519, 6.242, 11.578], [5.255, 2.91, 14.495], [7.524, 7.674, 7.506], [7.779, 2.079, 6.049], [0.487, 0.898, 7.877], [7.096, 8.988, 9.846], [7.443, 6.514, 14.194], [7.997, 10.326, 7.757], [5.934, 3.531, 7.032], [3.774, 6.914, 6.461], [7.911, 2.65, 9.912], [2.415, 2.54, 11.205], [0.773, 9.404, 12.103], [7.532, 3.424, 6.973], [5.236, 4.999, 12.212], [3.947, 5.738, 9.212], [5.308, 9.598, 6.101], [4.627, 8.132, 5.749], [0.841, 7.464, 6.853], [4.285, 0.281, 5.683], [5.937, 2.58, 13.008], [0.774, 0.686, 15.669], [8.683, 9.906, 11.725], [7.328, 10.211, 10.907], [4.343, 5.45, 5.997], [10.345, 6.761, 9.531], [5.931, 6.284, 11.378], [9.222, 2.997, 10.747], [2.332, 6.002, 12.863], [1.461, 3.776, 11.799], [2.859, 5.62, 10.353], [5.99, 10.185, 11.813], [1.712, 0.873, 5.618], [8.448, 6.321, 12.962], [6.14, 3.996, 15.282], [3.958, 3.45, 23.365], [1.498, 4.889, 19.802], [2.407, 9.915, 19.509], [9.159, 8.696, 25.32], [1.224, 8.455, 19.713], [10.456, 3.445, 24.948], [2.544, 8.698, 23.847], [5.208, 3.446, 24.95], [6.679, 10.446, 23.558], [4.338, 8.345, 15.549], [5.864, 2.956, 20.252], [9.208, 6.945, 23.362], [6.292, 7.717, 18.631], [9.158, 1.698, 25.32], [10.455, 6.945, 24.948], [10.457, 10.444, 24.949], [7.792, 1.696, 23.844], [9.174, 5.726, 18.34], [2.793, 8.636, 21.708], [4.032, 3.483, 21.167], [2.72, 5.117, 21.721], [9.208, 10.444, 23.362], [3.91, 8.698, 25.323], [6.544, 1.051, 19.728], [3.821, 3.569, 14.098], [3.909, 5.202, 25.324], [2.543, 5.199, 23.848], [3.879, 6.87, 21.182], [10.258, 8.934, 21.023], [1.1, 5.196, 25.37], [3.909, 1.699, 25.322], [9.159, 5.197, 25.321], [1.43, 6.948, 23.559], [6.252, 1.825, 17.675], [9.209, 3.446, 23.362], [6.352, 8.695, 25.368], [8.138, 1.622, 21.619], [6.681, 3.445, 23.559], [8.603, 0.403, 19.584], [5.207, 10.445, 24.949], [6.575, 5.818, 15.856], [7.858, 8.796, 21.751], [6.351, 1.695, 25.371], [0.256, 3.635, 20.751], [1.43, 3.446, 23.561], [1.43, 10.448, 23.56], [7.794, 5.196, 23.844], [5.897, 7.766, 16.623], [2.542, 1.697, 23.848], [8.948, 7.142, 21.298], [10.408, 6.43, 20.168], [7.792, 8.696, 23.845], [3.708, 10.406, 20.967], [5.112, 1.557, 15.372], [4.519, 0.791, 19.041], [3.958, 10.447, 23.364], [5.206, 6.945, 24.948], [6.679, 6.945, 23.557], [3.959, 6.948, 23.364], [8.165, 5.244, 21.787], [6.86, 9.698, 18.554], [1.101, 8.696, 25.372], [0.5, 5.912, 15.425], [3.075, 1.696, 21.642], [8.936, 3.488, 21.2], [4.932, 8.055, 19.969], [8.548, 8.073, 17.582], [1.101, 1.695, 25.372], [3.026, 3.7, 19.541], [6.351, 5.194, 25.37], [4.622, 6.438, 14.848], [5.677, 10.598, 21.117], [3.788, 5.319, 13.719], [0.688, 7.51, 17.835], [0.507, 4.978, 18.037], [10.433, 9.723, 18.363], [4.785, 9.287, 13.944], [5.998, 5.676, 18.065], [7.808, 6.856, 19.653], [4.17, 10.042, 16.748], [8.75, 9.771, 17.969], [8.22, 4.18, 19.356], [4.639, 1.208, 17.215], [10.1, 2.191, 13.537], [8.362, 5.566, 16.644], [9.345, 4.996, 13.083], [9.874, 3.499, 12.313], [5.208, 5.327, 20.873], [8.583, 10.661, 16.578], [3.4, 2.311, 17.195], [10.702, 2.223, 15.264], [2.473, 6.776, 19.738], [8.968, 10.29, 21.402], [2.378, 7.859, 15.788], [9.489, 2.692, 16.338], [2.821, 5.49, 16.928], [7.472, 1.1, 10.124], [1.461, 3.326, 15.391], [1.517, 6.507, 16.602], [6.357, 4.644, 19.535]]}, "run_times": ["melt and quench of 2 cells with the learned potential PET-MAD, 64 runs (172 atoms): 3,094 to 6,171 s each on 4 vCPUs (AMD EPYC, Intel Xeon).", "r²SCAN relaxation, 128 runs (172 atoms): 133 to 1,219 s each on 16 vCPUs (AMD EPYC, Intel Xeon).", "HSE06 single point, 4 runs (172 atoms): 680 to 1,584 s each on 16 vCPUs (AMD EPYC, Intel Xeon)."]}